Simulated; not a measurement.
{"material": "amorphous LaNbO₄ on Si", "family": "amorphous insulators on silicon, germanium and other cubic channels", "design": {"channel": "Si", "host": "Nb", "guest": "La", "share": 0.5, "nitrogen": 0}, "what": "one periodic stack of amorphous LaNbO₄ and Si(001), with two interfaces", "formula": "La18Nb18O88Si88", "method": "A stack is periodic, with two abrupt interfaces on Si(001), and has no native oxide, interlayer, hydrogen or fixed charge. The insulator has just enough extra anions to take the electrons of the faces' cut bonds. The insulator was melted and quenched between the faces by the learned potential PET-MAD, with every mass set to 25 u, under restraints that keep the channel whole, its back bonds free of anions, the anions apart and the film unpolarised. Then r²SCAN relaxed it for up to about eight steps at one k-point, with the channel's inner planes held, and lined up the two sides by the potentials at their atoms. The insulator's edges are medians over 6 cells of the glass alone, which PET-MAD quenched and r²SCAN relaxed. They are from PBE0 with 1/ε∞ of exact exchange, in one snapshot of PET-MAD's zero-point and 300 K vibrations. The channel's edges are HSE06's at r²SCAN's lattice, with the valence edge raised as spin–orbit coupling raises r²SCAN's. The code is our DFT code, but for the channel's lattice and spin–orbit shift and the glass's ε∞, which are VASP's.", "check_against_measurements": {"summary": "This method failed its check, against internal photoemission from one group on 12 channels and photoemission from seven groups on silicon. Between channels, a change in the insulator's conduction edge over the channel's valence edge was 0.68 eV off (root mean square), where 0.5 was allowed and predicting no change gives 0.70. A change of insulator was 0.69 eV off for electrons, against 0.64, and 0.87 for holes, against 0.92. Without silica, both were about twice as far off as predicting no change. Against internal photoemission, the conduction edges of insulators other than silica lay 0.5 eV too low on silicon, on average, and 0.5 eV too high on germanium. Barriers for holes were 0.7 eV too high on average, and Al₂O₃'s and HfO₂'s on silicon 0.9 to 2.3 eV too high. Nine of the alloy channels weren't compared, SiGe among them. The channel's gap, which the barrier for electrons subtracts, is unchecked, as are the density, the permittivity and the bonds.", "properties": {}}, "caveats": ["The potential feels no long-range field, and it sets where the ions near the interface end up, and so the interface's dipole. Melting eight pairs again in r²SCAN moved their mean barriers by up to 0.7 eV, and the standard errors leave that out.", "A stack has a gap if r²SCAN gives it over 0.3 eV at its one k-point. The others are averaged in, and the mean is unsound if they are the majority.", "By our own rule, a cell is partly crystallised if its cations' strongest Bragg peak is over half a perfect crystal's. Glassy ones have 0.15 to 0.4 of it, and some lie between.", "The hybrid's gaps of these glasses can miss those of real films by about 2 eV either way. Silica's is 9.9 eV against a measured 8.9 (Afanas'ev and Stesmans, 2000)."], "against_photoemission": "This very pair wasn't compared. In the check's AlLaO₃ on Si, the insulator's conduction edge over the channel's valence edge is within 0.1 eV of one group's measured value, and the barrier for holes is 0.36 eV above what follows from that group's gap of the insulator. In the check's LaLuO₃ on Si, the insulator's conduction edge over the channel's valence edge is 0.12 eV below one group's measured value, and the barrier for holes is 0.21 eV above what follows from that group's gap of the insulator. In the check's LaScO₃ on Si, the insulator's conduction edge over the channel's valence edge is 0.18 eV below one group's measured value, and the barrier for holes is within 0.1 eV of what follows from that group's gap of the insulator. This design may miss by another amount.", "this_stack": {"electron_barrier_ev": 1.317, "hole_barrier_ev": 2.93, "r2scan_gap_at_one_k_point_ev": 1.124}, "mean_of_all_stacks": {"electron_barrier_ev": 1.068, "hole_barrier_ev": 3.179, "percent_with_a_gap": 100.0}, "partly_crystallised": false, "strongest_bragg_peak_of_the_cations": 0.195, "mean_atom_of_the_channel_faces": {"bonds_to_insulator_anions": 2.0, "bonds_to_insulator_cations": 0.0, "bonds_along_the_face": 0.0, "share_with_under_four_bonds": 0.0}, "largest_force_left_ev_angstrom": 0.404, "quench_ps": 13.8, "structure_from_learned_potential": {"lattice_angstrom": [[10.88, 0.0, 0.0], [0.0, 10.88, 0.0], [0.0, 0.0, 32.716]], "sites_fractional": [["Si", 0.9797, 0.9761, 0.4189], ["Si", 0.2666, 0.2674, 0.4165], ["Si", 0.0027, 0.5241, 0.4202], ["Si", 0.2204, 0.7225, 0.4196], ["Si", 0.508, 0.0188, 0.4165], ["Si", 0.7094, 0.2298, 0.4208], ["Si", 0.4696, 0.4751, 0.4165], ["Si", 0.7601, 0.7696, 0.4124], ["Si", 0.1161, 0.3773, 0.3787], ["Si", 0.3758, 0.1316, 0.3731], ["Si", 0.1242, 0.8733, 0.3767], ["Si", 0.3652, 0.6213, 0.3759], ["Si", 0.6171, 0.3724, 0.3754], ["Si", 0.8719, 0.1306, 0.3807], ["Si", 0.6146, 0.8771, 0.3741], ["Si", 0.8739, 0.6271, 0.3735], ["Si", 0.9967, 0.2499, 0.3356], ["Si", 0.2497, 0.9998, 0.334], ["Si", 0.0006, 0.7514, 0.3324], ["Si", 0.2431, 0.4959, 0.3337], ["Si", 0.4999, 0.2504, 0.3311], ["Si", 0.75, 0.0024, 0.3347], ["Si", 0.4942, 0.7464, 0.3337], ["Si", 0.7474, 0.498, 0.3338], ["Si", 0.125, 0.125, 0.291], ["Si", 0.375, 0.375, 0.291], ["Si", 0.125, 0.625, 0.291], ["Si", 0.375, 0.875, 0.291], ["Si", 0.625, 0.125, 0.291], ["Si", 0.875, 0.375, 0.291], ["Si", 0.625, 0.625, 0.291], ["Si", 0.875, 0.875, 0.291], ["Si", 0.0, 0.0, 0.2494], ["Si", 0.25, 0.25, 0.2494], ["Si", 0.0, 0.5, 0.2494], ["Si", 0.25, 0.75, 0.2494], ["Si", 0.5, 0.0, 0.2494], ["Si", 0.75, 0.25, 0.2494], ["Si", 0.5, 0.5, 0.2494], ["Si", 0.75, 0.75, 0.2494], ["Si", 0.125, 0.375, 0.2078], ["Si", 0.375, 0.125, 0.2078], ["Si", 0.125, 0.875, 0.2078], ["Si", 0.375, 0.625, 0.2078], ["Si", 0.625, 0.375, 0.2078], ["Si", 0.875, 0.125, 0.2078], ["Si", 0.625, 0.875, 0.2078], ["Si", 0.875, 0.625, 0.2078], ["Si", 0.0, 0.25, 0.1663], ["Si", 0.25, 0.0, 0.1663], ["Si", 0.0, 0.75, 0.1663], ["Si", 0.25, 0.5, 0.1663], ["Si", 0.5, 0.25, 0.1663], ["Si", 0.75, 0.0, 0.1663], ["Si", 0.5, 0.75, 0.1663], ["Si", 0.75, 0.5, 0.1663], ["Si", 0.125, 0.125, 0.1247], ["Si", 0.375, 0.375, 0.1247], ["Si", 0.125, 0.625, 0.1247], ["Si", 0.375, 0.875, 0.1247], ["Si", 0.625, 0.125, 0.1247], ["Si", 0.875, 0.375, 0.1247], ["Si", 0.625, 0.625, 0.1247], ["Si", 0.875, 0.875, 0.1247], ["Si", 0.0017, 0.0008, 0.0831], ["Si", 0.249, 0.2486, 0.084], ["Si", 0.0011, 0.5032, 0.0837], ["Si", 0.2484, 0.7486, 0.0818], ["Si", 0.5069, 0.9965, 0.0829], ["Si", 0.7453, 0.2503, 0.0832], ["Si", 0.5008, 0.5019, 0.0819], ["Si", 0.7464, 0.749, 0.0824], ["Si", 0.1249, 0.3759, 0.0432], ["Si", 0.3823, 0.1273, 0.0445], ["Si", 0.1235, 0.876, 0.04], ["Si", 0.3754, 0.6254, 0.0393], ["Si", 0.6244, 0.3748, 0.0398], ["Si", 0.871, 0.124, 0.0433], ["Si", 0.6229, 0.8686, 0.0378], ["Si", 0.8751, 0.6255, 0.042], ["Si", 0.977, 0.2706, 0.0048], ["Si", 0.2794, 0.9844, 0.0049], ["Si", 0.9707, 0.7746, 0.0001], ["Si", 0.2641, 0.4802, 0.0008], ["Si", 0.4739, 0.2712, 0.9996], ["Si", 0.7667, 0.9847, 0.0003], ["Si", 0.4751, 0.7657, 0.9939], ["Si", 0.7737, 0.4794, 0.0009], ["O", 0.1261, 0.9135, 0.9113], ["O", 0.4626, 0.1936, 0.5213], ["O", 0.3638, 0.3763, 0.4329], ["La", 0.686, 0.9115, 0.8334], ["O", 0.1276, 0.094, 0.5406], ["Nb", 0.9433, 0.8801, 0.888], ["O", 0.7339, 0.1275, 0.8789], ["O", 0.9188, 0.4941, 0.4592], ["O", 0.5003, 0.7191, 0.948], ["O", 0.2287, 0.2876, 0.7371], ["La", 0.8243, 0.8912, 0.5009], ["O", 0.4213, 0.7612, 0.8387], ["O", 0.8754, 0.8857, 0.986], ["O", 0.1672, 0.1934, 0.89], ["O", 0.9099, 0.1523, 0.5987], ["La", 0.4456, 0.7471, 0.6877], ["O", 0.9811, 0.5818, 0.6489], ["O", 0.2199, 0.1856, 0.4539], ["O", 0.3339, 0.3245, 0.826], ["O", 0.2373, 0.7358, 0.7894], ["O", 0.2638, 0.7001, 0.5631], ["O", 0.1268, 0.895, 0.6035], ["O", 0.3704, 0.8769, 0.9858], ["La", 0.1505, 0.8971, 0.6955], ["O", 0.7025, 0.055, 0.9623], ["O", 0.1215, 0.4731, 0.8114], ["O", 0.6697, 0.9066, 0.5602], ["O", 0.2758, 0.7666, 0.4639], ["Nb", 0.7171, 0.6323, 0.7811], ["Nb", 0.9786, 0.4174, 0.7891], ["La", 0.3752, 0.626, 0.5058], ["O", 0.7265, 0.7318, 0.4596], ["O", 0.8598, 0.881, 0.4246], ["Nb", 0.7674, 0.0667, 0.5807], ["O", 0.7898, 0.0349, 0.7116], ["La", 0.8933, 0.3004, 0.9001], ["O", 0.8754, 0.371, 0.9859], ["O", 0.3259, 0.8937, 0.6484], ["Nb", 0.0996, 0.5458, 0.6861], ["O", 0.7227, 0.3968, 0.8822], ["O", 0.0402, 0.9114, 0.7551], ["O", 0.0988, 0.1064, 0.7003], ["O", 0.02, 0.9803, 0.4669], ["O", 0.5284, 0.2679, 0.7556], ["O", 0.2396, 0.6477, 0.8879], ["Nb", 0.5526, 0.4446, 0.731], ["Nb", 0.3176, 0.8365, 0.5935], ["La", 0.6284, 0.5897, 0.9015], ["La", 0.9294, 0.0921, 0.762], ["O", 0.6233, 0.8617, 0.6987], ["Nb", 0.0963, 0.6113, 0.9157], ["O", 0.455, 0.5247, 0.6781], ["O", 0.8728, 0.5612, 0.7989], ["O", 0.3656, 0.3734, 0.9849], ["La", 0.5632, 0.0481, 0.7376], ["O", 0.4345, 0.363, 0.604], ["O", 0.6398, 0.389, 0.5365], ["La", 0.3439, 0.8455, 0.8982], ["O", 0.746, 0.7743, 0.6266], ["O", 0.9367, 0.8614, 0.6667], ["O", 0.3482, 0.8792, 0.7338], ["La", 0.0215, 0.741, 0.7938], ["O", 0.3683, 0.0961, 0.7762], ["O", 0.6213, 0.363, 0.6813], ["La", 0.7279, 0.5328, 0.4904], ["O", 0.7999, 0.6967, 0.5486], ["O", 0.715, 0.0911, 0.7912], ["O", 0.7189, 0.5423, 0.9614], ["La", 0.6616, 0.2793, 0.8255], ["Nb", 0.3548, 0.2631, 0.7742], ["Nb", 0.0626, 0.0566, 0.5881], ["O", 0.7103, 0.297, 0.466], ["O", 0.5089, 0.2161, 0.9546], ["Nb", 0.3524, 0.8726, 0.7965], ["O", 0.0098, 0.7189, 0.8738], ["O", 0.0348, 0.2118, 0.9632], ["O", 0.6831, 0.4419, 0.7708], ["O", 0.2097, 0.6747, 0.6823], ["O", 0.9112, 0.9431, 0.5676], ["Nb", 0.7696, 0.9105, 0.6724], ["O", 0.4517, 0.4895, 0.8807], ["O", 0.1166, 0.6188, 0.4335], ["O", 0.522, 0.534, 0.459], ["O", 0.48, 0.7695, 0.6066], ["O", 0.3649, 0.1779, 0.6726], ["O", 0.9768, 0.3021, 0.7485], ["O", 0.7072, 0.0214, 0.6336], ["O", 0.793, 0.7815, 0.7737], ["Nb", 0.5427, 0.4466, 0.6363], ["O", 0.9432, 0.0541, 0.9101], ["Nb", 0.2052, 0.2251, 0.6805], ["O", 0.0329, 0.5583, 0.7379], ["La", 0.3286, 0.5627, 0.8235], ["O", 0.5562, 0.6694, 0.5322], ["O", 0.5292, 0.9086, 0.788], ["Nb", 0.1091, 0.0856, 0.9264], ["O", 0.1738, 0.1521, 0.6215], ["O", 0.6197, 0.1121, 0.4326], ["O", 0.1987, 0.5324, 0.96], ["O", 0.4043, 0.4614, 0.7592], ["O", 0.9024, 0.3061, 0.8267], ["La", 0.9495, 0.7416, 0.6041], ["La", 0.4052, 0.1564, 0.5943], ["O", 0.2799, 0.9543, 0.8389], ["Nb", 0.6243, 0.2335, 0.5184], ["O", 0.5417, 0.9578, 0.8971], ["La", 0.2481, 0.0041, 0.4846], ["O", 0.3504, 0.9645, 0.5588], ["O", 0.0164, 0.7121, 0.9575], ["O", 0.6286, 0.5637, 0.6094], ["O", 0.7866, 0.8297, 0.8971], ["O", 0.0274, 0.4681, 0.901], ["O", 0.5921, 0.6236, 0.7369], ["O", 0.5096, 0.2026, 0.8752], ["O", 0.2457, 0.0638, 0.9639], ["O", 0.438, 0.9694, 0.4559], ["La", 0.3572, 0.3204, 0.9013], ["O", 0.9235, 0.9268, 0.8346], ["Nb", 0.6438, 0.7412, 0.5774], ["Nb", 0.6029, 0.1051, 0.9137], ["O", 0.6292, 0.1794, 0.5799], ["O", 0.6457, 0.6643, 0.8295], ["O", 0.7568, 0.0998, 0.5208], ["O", 0.1628, 0.3924, 0.6667]]}, "structure_after_r2scan": {"lattice_angstrom": [[10.88, 0.0, 0.0], [0.0, 10.88, 0.0], [0.0, 0.0, 32.716]], "sites_fractional": [["Si", 0.9835, 0.9777, 0.4168], ["Si", 0.2713, 0.2686, 0.4135], ["Si", 0.0065, 0.5259, 0.4174], ["Si", 0.2178, 0.7293, 0.4157], ["Si", 0.5132, 0.0164, 0.4161], ["Si", 0.7125, 0.23, 0.4176], ["Si", 0.4746, 0.4747, 0.4154], ["Si", 0.7643, 0.7709, 0.4108], ["Si", 0.1195, 0.3785, 0.3776], ["Si", 0.3796, 0.129, 0.3726], ["Si", 0.1235, 0.8769, 0.3735], ["Si", 0.3686, 0.6236, 0.3761], ["Si", 0.619, 0.3729, 0.3737], ["Si", 0.8754, 0.1321, 0.3797], ["Si", 0.6179, 0.8771, 0.3732], ["Si", 0.8738, 0.6268, 0.3721], ["Si", 0.9992, 0.2517, 0.3347], ["Si", 0.2521, 0.0017, 0.3327], ["Si", 0.9997, 0.7512, 0.3312], ["Si", 0.246, 0.4979, 0.3334], ["Si", 0.5006, 0.2501, 0.3304], ["Si", 0.7519, 0.0036, 0.3341], ["Si", 0.4958, 0.7471, 0.3332], ["Si", 0.748, 0.4985, 0.3327], ["Si", 0.125, 0.125, 0.291], ["Si", 0.375, 0.375, 0.291], ["Si", 0.125, 0.625, 0.291], ["Si", 0.375, 0.875, 0.291], ["Si", 0.625, 0.125, 0.291], ["Si", 0.875, 0.375, 0.291], ["Si", 0.625, 0.625, 0.291], ["Si", 0.875, 0.875, 0.291], ["Si", 0.0, 0.0, 0.2494], ["Si", 0.25, 0.25, 0.2494], ["Si", 0.0, 0.5, 0.2494], ["Si", 0.25, 0.75, 0.2494], ["Si", 0.5, 0.0, 0.2494], ["Si", 0.75, 0.25, 0.2494], ["Si", 0.5, 0.5, 0.2494], ["Si", 0.75, 0.75, 0.2494], ["Si", 0.125, 0.375, 0.2078], ["Si", 0.375, 0.125, 0.2078], ["Si", 0.125, 0.875, 0.2078], ["Si", 0.375, 0.625, 0.2078], ["Si", 0.625, 0.375, 0.2078], ["Si", 0.875, 0.125, 0.2078], ["Si", 0.625, 0.875, 0.2078], ["Si", 0.875, 0.625, 0.2078], ["Si", 0.0, 0.25, 0.1663], ["Si", 0.25, 0.0, 0.1663], ["Si", 0.0, 0.75, 0.1663], ["Si", 0.25, 0.5, 0.1663], ["Si", 0.5, 0.25, 0.1663], ["Si", 0.75, 0.0, 0.1663], ["Si", 0.5, 0.75, 0.1663], ["Si", 0.75, 0.5, 0.1663], ["Si", 0.125, 0.125, 0.1247], ["Si", 0.375, 0.375, 0.1247], ["Si", 0.125, 0.625, 0.1247], ["Si", 0.375, 0.875, 0.1247], ["Si", 0.625, 0.125, 0.1247], ["Si", 0.875, 0.375, 0.1247], ["Si", 0.625, 0.625, 0.1247], ["Si", 0.875, 0.875, 0.1247], ["Si", 0.0039, 0.9991, 0.083], ["Si", 0.2503, 0.2473, 0.0836], ["Si", 0.0046, 0.4988, 0.0838], ["Si", 0.2497, 0.7495, 0.0817], ["Si", 0.5046, 0.9977, 0.0829], ["Si", 0.7475, 0.2477, 0.083], ["Si", 0.5054, 0.4991, 0.0827], ["Si", 0.7488, 0.7462, 0.0824], ["Si", 0.1263, 0.3715, 0.042], ["Si", 0.3823, 0.1287, 0.0426], ["Si", 0.126, 0.8771, 0.0382], ["Si", 0.3824, 0.6256, 0.0415], ["Si", 0.6268, 0.3721, 0.0392], ["Si", 0.8744, 0.1216, 0.0429], ["Si", 0.621, 0.8672, 0.0395], ["Si", 0.879, 0.619, 0.0422], ["Si", 0.9814, 0.2632, 0.0022], ["Si", 0.2821, 0.9868, 0.0017], ["Si", 0.9722, 0.7686, 0.0007], ["Si", 0.2709, 0.4832, 0.004], ["Si", 0.4742, 0.2743, 0.9979], ["Si", 0.7654, 0.9798, 0.0028], ["Si", 0.4781, 0.7644, 0.9946], ["Si", 0.7796, 0.4734, 0.0007], ["O", 0.146, 0.898, 0.9065], ["O", 0.4777, 0.2124, 0.5151], ["O", 0.369, 0.3752, 0.4303], ["La", 0.7116, 0.9019, 0.8384], ["O", 0.1807, 0.1211, 0.5411], ["Nb", 0.9359, 0.8346, 0.9043], ["O", 0.7658, 0.1423, 0.8851], ["O", 0.9283, 0.4948, 0.4576], ["O", 0.5052, 0.7189, 0.9485], ["O", 0.285, 0.2777, 0.7312], ["La", 0.8362, 0.891, 0.4995], ["O", 0.4471, 0.76, 0.8407], ["O", 0.8626, 0.8685, 0.9892], ["O", 0.1218, 0.1682, 0.8837], ["O", 0.9252, 0.169, 0.584], ["La", 0.4791, 0.7429, 0.6864], ["O", 0.0382, 0.5877, 0.6404], ["O", 0.2215, 0.1854, 0.4504], ["O", 0.3423, 0.3183, 0.8235], ["O", 0.2591, 0.7453, 0.7907], ["O", 0.3049, 0.7087, 0.5562], ["O", 0.1532, 0.9043, 0.5901], ["O", 0.3736, 0.8759, 0.9848], ["La", 0.1771, 0.864, 0.7087], ["O", 0.7027, 0.0516, 0.9645], ["O", 0.1455, 0.4868, 0.8043], ["O", 0.6937, 0.9078, 0.5614], ["O", 0.2653, 0.7854, 0.4595], ["Nb", 0.7498, 0.6283, 0.782], ["Nb", 0.0065, 0.4183, 0.7831], ["La", 0.418, 0.6777, 0.4949], ["O", 0.7293, 0.7319, 0.4578], ["O", 0.8646, 0.8816, 0.4226], ["Nb", 0.7816, 0.0744, 0.5773], ["O", 0.828, 0.0289, 0.7143], ["La", 0.9314, 0.3136, 0.8973], ["O", 0.8823, 0.3676, 0.9836], ["O", 0.3122, 0.8375, 0.6489], ["Nb", 0.1165, 0.5258, 0.6852], ["O", 0.7561, 0.4088, 0.8798], ["O", 0.0583, 0.9079, 0.7653], ["O", 0.1447, 0.0792, 0.7054], ["O", 0.0269, 0.9826, 0.4646], ["O", 0.5677, 0.2612, 0.7551], ["O", 0.2566, 0.6557, 0.8865], ["Nb", 0.5941, 0.4401, 0.7304], ["Nb", 0.3436, 0.8342, 0.5921], ["La", 0.6363, 0.585, 0.9022], ["La", 0.9622, 0.0924, 0.7672], ["O", 0.6555, 0.8644, 0.6953], ["Nb", 0.1263, 0.6039, 0.9166], ["O", 0.4906, 0.5217, 0.678], ["O", 0.9036, 0.5634, 0.8014], ["O", 0.3659, 0.3774, 0.9829], ["La", 0.6094, 0.0397, 0.741], ["O", 0.4636, 0.3716, 0.6033], ["O", 0.678, 0.3825, 0.5367], ["La", 0.3664, 0.8501, 0.9003], ["O", 0.782, 0.7788, 0.6263], ["O", 0.9757, 0.8521, 0.6683], ["O", 0.3857, 0.8714, 0.7347], ["La", 0.0429, 0.7424, 0.8078], ["O", 0.4073, 0.0898, 0.7766], ["O", 0.6563, 0.3589, 0.6803], ["La", 0.7451, 0.5342, 0.4905], ["O", 0.8283, 0.7018, 0.5473], ["O", 0.7499, 0.085, 0.7956], ["O", 0.725, 0.539, 0.9615], ["La", 0.6969, 0.2819, 0.8263], ["Nb", 0.3933, 0.2573, 0.7733], ["Nb", 0.0798, 0.0657, 0.5807], ["O", 0.7193, 0.3018, 0.4621], ["O", 0.5122, 0.2201, 0.9528], ["Nb", 0.3856, 0.8737, 0.7985], ["O", 0.0065, 0.6794, 0.8797], ["O", 0.0375, 0.2035, 0.9605], ["O", 0.7289, 0.4352, 0.7679], ["O", 0.236, 0.638, 0.6975], ["O", 0.9354, 0.952, 0.5624], ["Nb", 0.8111, 0.9091, 0.673], ["O", 0.4546, 0.4796, 0.8801], ["O", 0.115, 0.6267, 0.4295], ["O", 0.5323, 0.5324, 0.4577], ["O", 0.5109, 0.7787, 0.6077], ["O", 0.3775, 0.1619, 0.6588], ["O", 0.0308, 0.2876, 0.7482], ["O", 0.7714, 0.0267, 0.6334], ["O", 0.8182, 0.7828, 0.7796], ["Nb", 0.5768, 0.4452, 0.6357], ["O", 0.9429, 0.9976, 0.9281], ["Nb", 0.2269, 0.2039, 0.6788], ["O", 0.0092, 0.5287, 0.73], ["La", 0.3551, 0.5616, 0.8217], ["O", 0.5891, 0.6721, 0.5327], ["O", 0.5635, 0.8983, 0.7896], ["Nb", 0.1061, 0.0596, 0.9249], ["O", 0.159, 0.1495, 0.6232], ["O", 0.6232, 0.1133, 0.4306], ["O", 0.206, 0.564, 0.9681], ["O", 0.4494, 0.4556, 0.7619], ["O", 0.9288, 0.307, 0.822], ["La", 0.9838, 0.7517, 0.6007], ["La", 0.3947, 0.1786, 0.5825], ["O", 0.316, 0.9619, 0.8398], ["Nb", 0.6437, 0.2353, 0.5143], ["O", 0.5638, 0.9687, 0.8953], ["La", 0.2548, 0.0076, 0.4813], ["O", 0.3868, 0.9699, 0.5617], ["O", 0.012, 0.7219, 0.9541], ["O", 0.6594, 0.5694, 0.6103], ["O", 0.775, 0.7889, 0.9018], ["O", 0.1076, 0.4437, 0.9017], ["O", 0.6342, 0.6173, 0.7347], ["O", 0.5355, 0.2117, 0.8738], ["O", 0.2559, 0.0616, 0.9582], ["O", 0.4507, 0.9602, 0.4565], ["La", 0.3594, 0.3087, 0.8966], ["O", 0.9345, 0.8951, 0.8504], ["Nb", 0.6735, 0.7418, 0.579], ["Nb", 0.6231, 0.1149, 0.9146], ["O", 0.6383, 0.1721, 0.5766], ["O", 0.6611, 0.6437, 0.8279], ["O", 0.7657, 0.0973, 0.5156], ["O", 0.172, 0.3702, 0.6667]]}, "definitions": "The barrier for holes is the channel's valence edge less the insulator's, and that for electrons is the insulator's conduction edge less the channel's. By our own rule, the glass's valence edge passes over one filled level for every 20 anions, which in oxides usually puts it 0.2 to 0.7 eV under the highest, and with nitrogen can put it further. Its conduction edge passes over up to as many empty levels that are spread over fewer than ten atoms.", "run_times": ["r²SCAN and HSE06 on the channel's crystal in our DFT code (8 atoms): 26 s on 16 vCPUs (Intel Xeon).", "melt, quench and vibrations of the glass with PET-MAD, 6 runs (96 atoms): 1,830 to 2,358 s each on 4 vCPUs (AMD EPYC).", "r²SCAN relaxation of the glass in our DFT code, 6 runs (96 atoms): 200 to 916 s each on 16 vCPUs (AMD EPYC).", "levels of the glass in our DFT code, once with HSE06 and twice with dielectric-dependent PBE0, 6 runs (96 atoms): 263 to 400 s each on 16 vCPUs (AMD EPYC, Intel Xeon).", "melt and quench of the insulator on the channel with PET-MAD, 10 runs (212 atoms): 579 to 1,297 s each on 16 vCPUs (AMD EPYC, Intel Xeon).", "r²SCAN relaxation of the stack in our DFT code, 10 runs (212 atoms): 162 to 468 s each on 16 vCPUs (AMD EPYC, Intel Xeon)."]}